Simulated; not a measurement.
{"conductor": "CoSi2 (fluorite)", "boundary": "Σ11 (113)[1-10] symmetric tilt boundary", "disorientation_deg": 50.5, "guest": "Zn in place of Co", "series": ["The resistance that guests add to the Σ11 (113)[1-10] symmetric tilt boundary of CoSi2 (fluorite)", "The resistance that Zn adds to conductors' grain boundaries"], "method": "Landauer transmission at zero bias between two semi-infinite perfect crystals, from plane-wave PAW DFT in our DFT code, in r²SCAN, PBEsol and LAK (the meta-GGA of Lebeda, Aschebrock and Kümmel), all on one structure. The junction's potential comes from a slab of 181 atoms, with about 15 Å or more of each crystal, k-points that span 38 Å or more, a Gaussian smearing of 0.1 eV and no search for lower electronic states. Each crystal's potential comes from a bulk run of its own. The plane waves fade out smoothly around 510 eV in r²SCAN, 390 eV in PBEsol and 570 eV in LAK. The conductance per area, G, is averaged over the electrons' energies at 300 K, with the atoms at rest, and is summed over 392 inequivalent k-points in r²SCAN, which the program refined. With G₁ and G₂ the perfect crystals' ballistic conductances, the specific resistance is 1/G − (1/G₁ + 1/G₂)/2, a formula that takes the arriving electrons' directions to be randomised. 1 fΩ m² is 10⁻¹⁵ Ω m². Those sizes and methods are of the cell with 2.13 guests per nm². The clean boundary has the same cutoffs, in its own repeat.", "structure_found_by": "The clean boundary is flat, ordered and at 0 K. 2,272 trials on interatomic potentials, ranked by the learned potential PET-MAD, proposed its forms, at the crystal's own composition. r²SCAN relaxed the best in a periodic bicrystal, whose boundaries are about 12 Å apart, and this is the lowest that ended soundly, or the simplest that ties with it. It was then set between two perfect crystals at r²SCAN's lattice, which were held at the offset of that bicrystal's grains, and r²SCAN relaxed the 18 Å between them again, in a slab with about 7 Å or more of each. At 1.07 guests per nm², a learned potential proposed the guest's sites, r²SCAN relaxed 8 of them, and the lowest sound one was taken. Each denser cell starts from that site in a smaller repeat, with no new search, so it needn't be the lowest form at its coverage, and whether it would form wasn't calculated. Every cell was relaxed as a bicrystal with guests at one of its two boundaries, whose grains could part and slide, and then between perfect crystals as the clean one was. The guests are an ordered array, and not a random one. The dilute guest had no moment over 0.1 μB, so no cell has spin.", "tests": "On 15 ordered grain boundaries in 11 conductors, 25 Å of each crystal in the slab changed the resistance by at most 0.5%. Relaxing a region about 10 Å thicker around each of those boundaries changed its resistance by at most 2%. As a second code, SIESTA with TBtrans repeated 200 of our smaller ordered boundaries in PBEsol, on the same structures and by the same formula. Of those, 95 had a guest, and 183 were drawn at random. It gave no result on 2 more. Our DFT code's whole resistance differed from SIESTA's by a median 1.3%, and by at most 20%. In seven null tests, in which the guest was the host's own atom in a shaken supercell, the resistance came within 1.5% of the clean boundary's, and our margin for a real change is twice that. Without the refined run, what the guests add in the main method moved by a median 0.2% of the clean boundary's resistance, and by at most 3%, in 51 cells of 19 cases. A null test at copper's coherent twin was then 3.6% off, so without that run the margin is 7% at a boundary that reflects under a tenth.", "lab_check": "We found no usable measurement of what a known amount of an impurity adds to a boundary's resistance. On elemental metals' clean boundaries this method missed its lab check, as in earlier studies, since real polycrystals resisted up to several times as much.", "the_dilute_site": {"about": "In r²SCAN, PBEsol and RPBE, on r²SCAN's structures, scaled to each method's lattice, at a fixed length and at 0 K. A negative energy favours the boundary over the guest's lowest such site in the bulk. In 20 tests, twice the area moved such an energy by about 0.04 eV on average (3 to 6% of the mean size), and by 0.2 eV at most. The lab check above isn't of these energies.", "sort": "in place of Co", "distance_from_the_boundary's_plane_A": 0.02, "segregation_energy_eV": {"r²SCAN": -0.35, "PBEsol": -0.37, "RPBE": -0.46}}, "by_coverage": [{"guests_per_nm2": 1.07, "guests'_spacing_along_their_rows_and_between_those_A": [8.4, 11.1], "doubts": ["Some of these results are doubtful; see the notes after them."], "results": {"r²SCAN": {"specific_resistance_fOhm_m2": 2.4, "conductance_per_fOhm_m2": 0.274, "perfect_crystal's_ballistic_conductance_per_fOhm_m2": 0.801, "percent_of_channels_reflected": 65.8, "program's_estimate_of_the_k_sum's_error_in_the_conductance_percent": 0.6}, "PBEsol": {"specific_resistance_fOhm_m2": 2.25, "conductance_per_fOhm_m2": 0.2874, "perfect_crystal's_ballistic_conductance_per_fOhm_m2": 0.811, "percent_of_channels_reflected": 64.5, "program's_estimate_of_the_k_sum's_error_in_the_conductance_percent": 0.5}, "LAK": {"specific_resistance_fOhm_m2": 2.53, "conductance_per_fOhm_m2": 0.2636, "perfect_crystal's_ballistic_conductance_per_fOhm_m2": 0.794, "percent_of_channels_reflected": 66.8, "program's_estimate_of_the_k_sum's_error_in_the_conductance_percent": 0.6}}, "clean_boundary's_specific_resistance_fOhm_m2": {"r²SCAN": 1.99, "PBEsol": 1.87, "LAK": 2.06}, "added_resistance_fOhm_m2": {"r²SCAN": 0.42, "PBEsol": 0.37, "LAK": 0.47}, "added_as_percent_of_the_clean": {"r²SCAN": 21, "PBEsol": 20, "LAK": 23}, "agreement": "All 3 methods with a value have it raise the resistance, by 20% to 23%.", "in_r²SCAN": {"guest's_neighbours_within_1.25_times_its_shortest_bonds_A": {"Si": [2.46, 2.56, 2.61, 2.63, 2.63, 2.67, 2.73, 2.75, 2.78], "Co": [2.57]}, "widening_over_the_clean_boundary_A": 0.07, "grains'_slide_from_the_start_A": 0.01, "largest_change_in_a_distance_under_3.5_A_from_the_start_A": 0.02, "guest's_Bader_charge_e": "left out, as the program doubted its basins"}, "notes_on_the_results": {"doubts": ["In r²SCAN and PBEsol and LAK this cell or the clean one lacks the second, refined self-consistent run, so their difference is less sure."]}}, {"guests_per_nm2": 2.13, "guests'_spacing_along_their_rows_and_between_those_A": [6.5, 7.2], "doubts": ["Some of these results are doubtful; see the notes after them."], "results": {"r²SCAN": {"specific_resistance_fOhm_m2": 2.54, "conductance_per_fOhm_m2": 0.264, "perfect_crystal's_ballistic_conductance_per_fOhm_m2": 0.802, "percent_of_channels_reflected": 67.1, "program's_estimate_of_the_k_sum's_error_in_the_conductance_percent": 0.6}, "PBEsol": {"specific_resistance_fOhm_m2": 2.36, "conductance_per_fOhm_m2": 0.2781, "perfect_crystal's_ballistic_conductance_per_fOhm_m2": 0.81, "percent_of_channels_reflected": 65.7, "program's_estimate_of_the_k_sum's_error_in_the_conductance_percent": 0.5}, "LAK": {"specific_resistance_fOhm_m2": 2.7, "conductance_per_fOhm_m2": 0.2529, "perfect_crystal's_ballistic_conductance_per_fOhm_m2": 0.796, "percent_of_channels_reflected": 68.3, "program's_estimate_of_the_k_sum's_error_in_the_conductance_percent": 0.5}}, "clean_boundary's_specific_resistance_fOhm_m2": {"r²SCAN": 1.99, "PBEsol": 1.87, "LAK": 2.06}, "added_resistance_fOhm_m2": {"r²SCAN": 0.56, "PBEsol": 0.49, "LAK": 0.64}, "added_as_percent_of_the_clean": {"r²SCAN": 28, "PBEsol": 26, "LAK": 31}, "agreement": "All 3 methods with a value have it raise the resistance, by 26% to 31%.", "in_r²SCAN": {"guest's_neighbours_within_1.25_times_its_shortest_bonds_A": {"Si": [2.44, 2.52, 2.6, 2.64, 2.64, 2.67, 2.76, 2.77, 2.8], "Co": [2.6]}, "widening_over_the_clean_boundary_A": 0.16, "grains'_slide_from_the_start_A": 0.03, "largest_change_in_a_distance_under_3.5_A_from_the_start_A": 0.13, "guest's_Bader_charge_e": "left out, as the program doubted its basins"}, "notes_on_the_results": {"doubts": ["In r²SCAN and PBEsol and LAK this cell or the clean one lacks the second, refined self-consistent run, so their difference is less sure."]}}], "the_boundary": {"about": "In r²SCAN, for the clean boundary in the periodic bicrystal. A bond joins unlike atoms within 2.88 Å. An atom is disturbed if its neighbours lie, as a root mean square, over a tenth of the shortest bond from their places in either grain.", "lattice_constants_A": [5.316, 5.316, 5.316], "energy_J_m2": 1.024, "excess_volume_A3_per_A2": 0.06, "repeat's_area_A2": 46.9, "the_boundary's_plane_is": "no mirror or glide plane", "disturbed_atoms_per_nm2": 44.8, "net_bonds_missing_per_nm2": -2.1, "shortest_distances_A": {"bicrystal": {"Co–Co": 2.54, "Co–Si": 2.19, "Si–Si": 2.24}, "bulk": {"Co–Co": 3.76, "Co–Si": 2.3, "Si–Si": 2.66}}}, "structure_at_2.13_guests_per_nm2": {"guest's_place_among_the_atoms_between_counted_from_0": 34, "repeat_in_the_plane_A": [[7.5173, 0.0, 0.0], [1.8793, 6.233, 0.0]], "lower_crystal": {"fills_the_heights_below_A": 2.793, "vectors_A": [[-3.7587, 0.0, 0.0], [1.8793, -6.233, 0.0], [1.8793, -2.8332, 1.6027]], "atoms_A": [["Co", 1.88, 0.633, 0.389], ["Si", 1.88, 1.766, 2.393], ["Si", 1.88, 4.033, 6.399]]}, "atoms_between_A": [["Si", 3.759, 3.464, 3.198], ["Si", 7.518, 3.463, 3.195], ["Co", 7.516, 1.193, 3.592], ["Co", 3.762, 1.195, 3.593], ["Si", 5.638, 5.162, 3.999], ["Si", 1.878, 5.162, 3.998], ["Si", 5.639, 0.632, 4.793], ["Si", 1.88, 0.623, 4.773], ["Co", 3.758, 4.593, 5.215], ["Co", 7.517, 4.594, 5.209], ["Si", 7.511, 2.327, 5.587], ["Si", 3.767, 2.323, 5.593], ["Si", 1.876, 4.034, 6.41], ["Si", 5.641, 4.035, 6.416], ["Co", 1.878, 1.743, 6.776], ["Co", 5.64, 1.751, 6.816], ["Si", 3.755, 5.725, 7.196], ["Si", 7.52, 5.717, 7.195], ["Si", 7.525, 1.196, 7.983], ["Si", 3.753, 1.185, 7.982], ["Co", 1.861, 5.168, 8.483], ["Co", 5.651, 5.168, 8.484], ["Si", 1.874, 2.861, 8.708], ["Si", 5.655, 2.882, 8.761], ["Si", 3.804, 4.536, 9.494], ["Si", 7.477, 4.598, 9.656], ["Co", 3.738, 2.296, 10.047], ["Co", 7.559, 2.357, 10.072], ["Si", 7.396, 0.099, 10.414], ["Si", 5.72, 6.209, 10.504], ["Co", 1.961, 4.089, 10.831], ["Si", 1.882, 1.574, 11.006], ["Si", 5.645, 1.758, 11.035], ["Co", 7.597, 5.696, 12.087], ["Zn", 3.74, 5.461, 12.132], ["Si", 7.655, 3.333, 12.202], ["Si", 3.573, 3.028, 12.224], ["Si", 5.662, 1.562, 13.268], ["Si", 1.856, 1.456, 13.31], ["Si", 5.763, 6.041, 13.719], ["Si", 9.323, 6.15, 13.793], ["Co", 7.536, 2.227, 14.225], ["Co", 3.749, 2.083, 14.252], ["Si", 7.555, 4.446, 14.572], ["Si", 3.802, 4.333, 14.666], ["Si", 5.655, 2.712, 15.51], ["Si", 1.892, 2.728, 15.514], ["Co", 1.922, 5.02, 15.719], ["Co", 5.674, 4.99, 15.726], ["Si", 7.55, 1.045, 16.259], ["Si", 3.782, 1.001, 16.29], ["Si", 7.549, 5.552, 17.021], ["Si", 3.795, 5.562, 17.026], ["Co", 5.668, 1.577, 17.454], ["Co", 1.907, 1.593, 17.465], ["Si", 1.912, 3.882, 17.808], ["Si", 5.671, 3.87, 17.813], ["Si", 7.542, 2.162, 18.655], ["Si", 3.792, 2.162, 18.656], ["Co", 3.792, 4.433, 19.017], ["Co", 7.551, 4.431, 19.017], ["Si", 5.671, 0.46, 19.458], ["Si", 1.909, 0.463, 19.459], ["Si", 5.671, 4.999, 20.235], ["Si", 1.912, 4.999, 20.235], ["Co", 7.548, 1.03, 20.653], ["Co", 3.791, 1.029, 20.65], ["Si", 3.79, 3.302, 21.039], ["Si", 7.551, 3.303, 21.039]], "upper_crystal": {"fills_the_heights_above_A": 21.444, "vectors_A": [[3.7587, 0.0, 0.0], [-1.8793, 6.233, 0.0], [-1.8793, 2.8332, 1.6027]], "atoms_A": [["Co", 7.55, 5.57, 12.629], ["Si", 7.55, 4.437, 14.633], ["Si", 7.55, 2.171, 18.64]]}}, "run_times": ["r²SCAN relaxation between two leads, in our DFT code (121 atoms): 16 s on one H200.", "r²SCAN relaxation of a bicrystal and its third vector, in our DFT code, 2 runs (90 to 180 atoms): 51 to 90 s each on 32 vCPUs (AMD EPYC).", "r²SCAN relaxation of a bicrystal and its third vector, in our DFT code, 2 runs (90 to 180 atoms): 11 to 14 s each on one H200.", "r²SCAN relaxation between two leads, in our DFT code, 2 runs (121 to 242 atoms): 242 to 658 s each on 32 vCPUs (AMD EPYC 9755).", "r²SCAN transmission in our DFT code, 2 runs (181 to 362 atoms): 118 to 357 s each on one H100.", "PBEsol transmission in our DFT code, 2 runs (181 to 362 atoms): 122 to 285 s each on one H100.", "LAK transmission in our DFT code, 2 runs (181 to 362 atoms): 131 to 408 s each on one H100.", "r²SCAN transmission in our DFT code (181 atoms): 1,387 s on 32 vCPUs (AMD EPYC).", "PBEsol transmission in our DFT code (181 atoms): 5,811 s on 32 vCPUs (Intel Xeon).", "LAK transmission in our DFT code (181 atoms): 3,809 s on 32 vCPUs (AMD EPYC)."]}